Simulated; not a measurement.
{"formula": "CaMgSi", "space_group": "Pnma", "property": "Seebeck coefficient against doping and temperature", "of": {"carriers": "holes"}, "method": {"name": "Boltzmann equation at a constant relaxation time, on HSE06's bands with spin–orbit coupling, as our own script fitted them to its levels and r²SCAN's", "program": "The DFT code and BoltzTraP2 26.3.1", "known_error": "In our tests on 16 doped crystals with gaps under 1 eV in r²SCAN, it missed 66 measured coefficients by 20 μV/K in the median, and nine in ten by under 70. Our checks add no k-points between the lines that a note describes, so a value can occasionally be off by several times what they show, above all where many bands cross near an edge, as in a supercell."}, "notes": ["Each mass is that of one parabolic band with as many holes and the same conductivity or Seebeck coefficient. Those are of the holes alone, and count the undoped crystal's own among them.", "The values without an axis are for grains of all orientations side by side.", "While one sign of carrier conducts, the coefficient depends on how the relaxation time changes with energy, and not on its length. The second set of values has scattering in proportion to the density of states, which in doped crystals missed measurements by more, nearly always falling short, and sometimes had the wrong sign.", "Doping only moves the Fermi level in the static crystal's bands, which is crude at 10²¹ per cm³. Phonon drag and polarons are left out, and whether the crystal can be so doped or so heated isn't calculated."], "caution": "Some of these results are doubtful; see the notes after them.", "values": {"net_doping_per_cm3": [1e+18, 1e+19, 1e+20, 1e+21], "seebeck_coefficient_microvolt_per_K": {"300 K": [365, 182, 78, 37], "600 K": [null, 248, 147, 68], "900 K": [-18, 69, 195, 96]}, "seebeck_coefficient_with_scattering_by_density_of_states_microvolt_per_K": {"300 K": [313, 126, 18, 13], "600 K": [219, 196, 58, 19], "900 K": [129, 147, 98, 27]}, "seebeck_coefficient_by_axis_microvolt_per_K": {"a": {"300 K": [358, 171, 56, 30], "600 K": [264, 253, 115, 55], "900 K": [null, 189, 165, 76]}, "b": {"300 K": [395, 221, 121, 41], "600 K": [null, 250, 192, 78], "900 K": [null, null, 227, 111]}, "c": {"300 K": [373, 194, 88, 37], "600 K": [null, 236, 165, 71], "900 K": [null, null, 210, 99]}}, "conductivity_over_relaxation_time_1e18_per_ohm_m_s": {"300 K": [0.091, 0.85, 6.2, 43], "600 K": [0.36, 0.77, 5.9, 42], "900 K": [1.6, 1.7, 5.5, 40]}, "conductivity_over_relaxation_time_by_axis_1e18_per_ohm_m_s": {"a": {"300 K": [0.19, 1.7, 9.8, 39], "600 K": [0.46, 1.3, 8.5, 38], "900 K": [1.7, 2.0, 7.2, 37]}, "b": {"300 K": [0.029, 0.29, 4.0, 44], "600 K": [null, 0.43, 4.2, 44], "900 K": [1.6, 1.6, 4.5, 43]}, "c": {"300 K": [0.058, 0.56, 5.0, 45], "600 K": [0.34, 0.59, 4.8, 43], "900 K": [1.6, 1.7, 4.8, 41]}}, "undoped_seebeck_coefficient_microvolt_per_K": {"300 K": null, "600 K": null, "900 K": -28}, "undoped_seebeck_coefficient_with_scattering_by_density_of_states_microvolt_per_K": {"300 K": 421, "600 K": 203, "900 K": 126}, "undoped_seebeck_coefficient_by_axis_microvolt_per_K": {"a": {"300 K": null, "600 K": null, "900 K": null}, "b": {"300 K": null, "600 K": null, "900 K": -147}, "c": {"300 K": null, "600 K": null, "900 K": null}}, "undoped_conductivity_over_relaxation_time_1e18_per_ohm_m_s": {"300 K": 0.0074, "600 K": 0.35, "900 K": 1.6}, "undoped_conductivity_over_relaxation_time_by_axis_1e18_per_ohm_m_s": {"a": {"300 K": 0.01, "600 K": 0.4, "900 K": 1.6}, "b": {"300 K": null, "600 K": null, "900 K": 1.7}, "c": {"300 K": null, "600 K": 0.35, "900 K": 1.7}}, "undoped_carriers_of_each_sign_per_cm3": {"300 K": 4.9e+16, "600 K": 2.7e+18, "900 K": 1.5e+19}, "fermi_level_below_the_valence_band_top_eV": {"300 K": [-0.05, 0.02, 0.15, 0.43], "600 K": [-0.1, -0.03, 0.13, 0.42], "900 K": [-0.09, -0.06, 0.08, 0.4]}, "conductivity_mass_in_electron_masses": {"300 K": [0.31, 0.33, 0.45, 0.66], "600 K": [0.4, 0.41, 0.48, 0.67], "900 K": [0.48, 0.48, 0.53, 0.7]}, "seebeck_mass_in_electron_masses": {"300 K": [0.37, 0.38, 0.58, 1.2], "600 K": [null, 0.5, 0.64, 1.2], "900 K": [0.64, 0.65, 0.74, 1.1]}, "highest_power_factor_over_relaxation_time_1e10_W_per_m_K2_s": {"300 K": 5.7, "600 K": null, "900 K": 37}, "doping_at_that_power_factor_per_cm3": {"300 K": 9e+20, "600 K": null, "900 K": 1e+21}, "seebeck_coefficient_at_that_power_factor_microvolt_per_K": {"300 K": 38, "600 K": null, "900 K": 98}, "with_a_coefficient_of_at_least_100_microvolt_per_K": {"highest_power_factor_over_relaxation_time_1e10_W_per_m_K2_s": {"300 K": 3.1, "600 K": null, "900 K": 37}, "doping_at_that_power_factor_per_cm3": {"300 K": 4e+19, "600 K": null, "900 K": 9e+20}, "seebeck_coefficient_at_that_power_factor_microvolt_per_K": {"300 K": 101, "600 K": null, "900 K": 101}}, "gap_of_these_bands_eV": 0.29}, "structure": {"cell": {"a": 7.473, "b": 4.426, "c": 8.272}, "sites": [["Ca", "4c", 0.0189, 0.25, 0.1811], ["Mg", "4c", 0.1435, 0.25, 0.5639], ["Si", "4c", 0.271, 0.25, 0.8861]], "relaxed_in": "r²SCAN", "starting_structure": "a measured one from the Crystallography Open Database"}, "ground_state": {"method": "r²SCAN", "program": "dft", "energy_above_hull_meV_per_atom": 0, "magnetic_order": "none"}, "notes_on_the_results": {"notes": ["The bands are r²SCAN's, corrected by a fit to HSE06's own levels at 45 k-points. Near the edges the fit misses a point that is left out of it by about 5 meV, on average.", "The bands have a gap of 0.29 eV, against a gap of 0.15 eV in r²SCAN with spin–orbit coupling. HSE06 was made self-consistent on a thin k-mesh, which can widen a narrow gap by about 0.05 eV.", "Within 0.3 eV of their top, the valence bands have maxima at Γ (one valley) and at Γ (one valley, 0.14 eV lower).", "The sums count the calculated bands' states within 1.2 eV of the band edges, with BoltzTraP2's limit on the Fermi function's argument (fd._FD_XMAX) set to 60. For the second set, our script finds the mean squared velocity at each energy in bins of 0.005 meV, on up to eight randomly shifted k-meshes.", "BoltzTraP2 interpolated the bands from 1,487 k-points that symmetry leaves distinct, and misses further points near the edges by about 2 meV. The crystal's lattice planes lie up to 8.3 Å apart, so each k-point near a band edge was put on a line of 12 across the zone, at right angles to those planes. As a check, the sums were repeated with lines of half as many, and with a Fourier series that is smoother from one line to the next, and on a coarser mesh of the interpolated bands, each time with other random shifts. That changes the given tables of Seebeck coefficients and conductivities by 5% or less, with a coefficient's size taken as at least 86 μV/K and at most 500. Any that it changes by over 5%, or doesn't give, is null, as is an axis's coefficient wherever its conductivity is. So is any mass or power factor that rests on one, or itself changes by over 10%, or whose best doping isn't settled.", "The undoped crystal's own electrons and holes change the coefficient by 10 μV/K or more up to 10¹⁹ per cm³ at 600 K and up to 10²⁰ at 900 K, and the second set's often at heavier doping and lower temperature too. Those values, of which some even have their sign reversed, hang on the gap, and on giving electrons and holes the same relaxation time.", "The undoped values hang on the gap, and the coefficient above all on the assumption that electrons and holes have the same relaxation time. At 900 K the two sets disagree even in its sign, so the bands alone don't settle it. At 300 K they hold only for a perfect crystal, since a real one's defects can outnumber so few carriers.", "The highest power factor is sought among the dopings of 10¹⁷ to 10²¹ per cm³ that give the coefficient the carriers' own sign, and leave the Fermi level within 0.5 eV of the gap. At 300 and 900 K its coefficient is under 100 μV/K in size, so the carriers' own conduction of heat would leave a poor thermoelectric.", "The remaining notes are on the crystal's structure and ground state.", "Learned potentials relaxed some other structures of this formula and put them higher, and DFT didn't calculate them, so one may still be lower.", "In r²SCAN, a gap as narrow as this crystal's is often half the real one, or less."]}, "run_times": {"this_property": ["r²SCAN+SOC single point with band energies, 17 runs (12 atoms, 72 k-points): from 11 s (bands at 9 k-points) to 2.1 min (bands at 123 k-points) on 16 vCPUs, summing to 14 min.", "Gaussian-process model of a hybrid's correction to the bands, 3 runs: 2 s each on 4 vCPUs (AMD EPYC), summing to 6 s.", "HSE06+SOC single point with band energies, 2 runs (12 atoms, 16 k-points, light settings): 2.2 min (bands at 16 k-points) and 3.4 min (bands at 20 k-points) on 16 vCPUs (AMD EPYC).", "BoltzTraP2, band interpolation and Boltzmann transport, 4 runs (12 atoms, 9 bands): from 23 s to 54 s (both of those: 1,487 irreducible k-points) on 4 vCPUs (AMD EPYC), summing to 2.8 min.", "BoltzTraP2, band interpolation and search for valleys (12 atoms, 9 bands, 512 irreducible k-points): 13 s on 4 vCPUs (AMD EPYC).", "Together these used 5.3 vCPU-hours."]}}